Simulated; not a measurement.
{"formula": "C5H4CuO4", "space_group": "P4_12_12", "property": "relaxed structure and formation energy", "method": {"name": "r²SCAN+rVV10", "program": "dft", "known_error": "On molecular and organic crystals with hydrogen in our tests, none with a Hubbard U, it put 14 formation energies 0.1 eV per atom below their measured enthalpies, and made volumes 5% too small, on average. Its competing phases and elements may have used one too. Put on one zero, their energies agreed within 0.13 meV per atom in nine of ten, but about one magnetic run in fifty ended in another state."}, "notes": ["A learned potential took the relaxation's first steps, and DFT finished it. No distortion of lower symmetry was looked for, except any that an order of spins or orbitals brings, so the crystal may be unstable against one.", "The hull is built from a list of measured and predicted phases of these elements, in the same method. Most of those were relaxed by a learned potential and then loosely by DFT, which in a few left the potential's cell as it was.", "In our tests the cohesive energies of 22 transition metals missed by 0.4 eV per atom on average, and a compound carries its elements' errors in proportion.", "The formation energy leaves out zero-point energy, which matters with so much hydrogen.", "An organic compound can lie far above the hull and still keep, since its bonds change only over high barriers.", "The groups are judged by their atoms' distances, and leave out bonds to metals.", "A label such as H1 counts that element's sites, in the structure's order.", "The formation energy is relative to fcc Cu, H₂ molecules, graphite and O₂ molecules.", "r²SCAN binds monovalent Cu in oxides too weakly against divalent Cu and the metal, by about 0.1 eV for each Cu atom in our test against measurement. So it makes Cu₂O unstable against CuO and Cu, though the real one is stable.", "Without a U, the gap in r²SCAN+rVV10 of a compound with moments on an open d shell can be several times too narrow.", "r²SCAN+rVV10 can choose the wrong magnetic order, or give one to a crystal that really has none."], "caution": "Some of these results are doubtful; see the notes after them.", "values": {"formation_energy_eV_per_atom": -0.547, "energy_above_hull_meV_per_atom": 207, "cohesive_energy_eV_per_atom": 5.08, "band_gap_eV": 1.71, "gap_is_direct": true, "least_direct_gap_eV": 1.71, "density_g_per_cm3": 2.46, "volume_Å3_per_atom": 9.25, "magnetic_order": "antiferromagnetic", "kind_of_order_is_decided_in_this_method": true, "net_moment_μB_per_formula_unit": 0.0, "covalent_groups_of_non_metals_per_formula_unit": {"C5H4O4": 1}, "dimensions_of_bonding": 3, "is_polar": false, "nearest_neighbours_Å": {"H–C": 1.08, "C–O": 1.26, "C–C": 1.47, "Cu–O": 1.92}, "neighbours": {"Cu": "6 O (2 at 1.92, 2 at 1.95 and 2 at 2.67 Å) [CuO₄ square, angles 86 to 96°]", "H1 and H2": "1 C at 1.08 Å", "C1": "4 C (2 at 1.48 and 2 at 1.54 Å)", "C2": "2 O at 1.26 and 1.27 Å (120° apart) and 1 C at 1.48 Å", "C3": "2 H at 1.08 Å (117° apart) and 2 C at 1.47 and 1.54 Å (C–C–C 62°)", "O1": "1 C at 1.27 Å and 2 Cu at 1.92 and 2.67 Å", "O2": "1 C at 1.26 Å and 1 Cu at 1.95 Å (C–O–Cu 110°)"}, "shortest_distances_of_other_pairs_Å": {"Cu–C": 2.65}, "lowest_mixture_of_other_formulas": [{"formula": "H2O", "space_group": "R-3", "share_of_atoms": 0.429, "formation_energy_eV_per_atom": -1.067, "structure_is_from": "the Materials Project"}, {"formula": "C", "share_of_atoms": 0.286}, {"formula": "CO2", "space_group": "Pa-3", "share_of_atoms": 0.214, "formation_energy_eV_per_atom": -1.384, "structure_is_from": "the Materials Project"}, {"formula": "Cu", "share_of_atoms": 0.071}], "energy_above_that_mixture_meV_per_atom": 207}, "structure": {"cell": {"a": 6.601, "c": 11.886}, "sites": [["Cu", "4a", 0.2294, 0.2294, 0], ["H", "8b", 0.039, 0.6273, 0.7532], ["H", "8b", 0.1534, 0.7387, 0.6262], ["C", "4a", 0.8749, 0.8749, 0], ["C", "8b", 0.0365, 0.8713, 0.0866], ["C", "8b", 0.1654, 0.7052, 0.7151], ["O", "8b", 0.0244, 0.8023, 0.4235], ["O", "8b", 0.0148, 0.7529, 0.1688]], "relaxed_in": "r²SCAN+rVV10", "before_relaxation": {"source": "a measured one from the Crystallography Open Database", "space_group": "P4_12_12", "cell": {"a": 6.794, "c": 11.956}, "sites": [["Cu", "4a", 0.2309, 0.2309, 0], ["H", "8b", 0.0676, 0.6323, 0.7454], ["H", "8b", 0.1691, 0.7338, 0.6358], ["C", "4a", 0.8856, 0.8856, 0], ["C", "8b", 0.0459, 0.8782, 0.0847], ["C", "8b", 0.1836, 0.6929, 0.7131], ["O", "8b", 0.0176, 0.7995, 0.4248], ["O", "8b", 0.0273, 0.7598, 0.1642]]}}, "measured": ["Measured at an unlisted temperature: a = 6.794 Å and c = 11.956 Å (Petri et al., Acta Crystallographica C, 1999; COD 2008848). The relaxed volume is 6.2% smaller. In the measured cell, the relaxed fractional coordinates put every atom but H within 0.16 Å of its measured place, and every H within 0.22 Å. A measured place of H is often rough, above all where it was found with X-rays, which hardly see H and put it too near the atom that it is bonded to."], "notes_on_the_results": {"notes": ["Its volume ends 6% smaller than in the measured structure from which it began.", "Through its 6 O, Cu shares corners with 4 Cu (Cu–O–Cu 151°). That count leaves out C.", "No other structure of this formula was found to lie lower.", "The band gap is direct, at R."]}, "run_times": {"relaxation_and_ground_state": ["The learned potential PET-MAD, first guess at the structure, which DFT may not use (56 atoms): 16 s on 4 vCPUs (Intel Xeon).", "r²SCAN+rVV10 single point, 15 runs (spin-polarised): from 14 s (56 atoms, 16 k-points, light settings) to 68 s (56 atoms, 72 k-points) on 16 vCPUs (AMD EPYC), summing to 7.1 min.", "r²SCAN+rVV10 single point (56 atoms, 16 k-points, light settings): 21 s on 4 vCPUs (AMD EPYC).", "r²SCAN+rVV10 relaxation (56 atoms, 16 k-points, spin-polarised, 10 steps): 47 s on 16 vCPUs (AMD EPYC).", "r²SCAN+rVV10 single point with band energies, 2 runs (56 atoms, 72 k-points, spin-polarised): 77 s (bands at 17 k-points) and 2.9 min (bands at 58 k-points) on 16 vCPUs (AMD EPYC).", "Together these used 3.2 vCPU-hours."]}}